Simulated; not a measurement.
{"formula": "Rb3Hg2NiCl9", "space_group": "P-3m1", "property": "orbital make-up of the electronic states", "method": {"name": "r²SCAN+U+rVV10 (U = 2.4 eV on Ni), with Löwdin's projections of the states", "program": "our DFT code", "known_error": "In our tests on eleven compounds of Cr to Ni, VASP's U, which acts on other orbitals than our DFT code's, gave the d states 1 to 9 points more of the valence edge, in one made the lowest empty state another band's, and moved the d states' centre up by up to 0.4 eV and the anion's p down by up to 0.6 in the five where those were compared, while another choice of orbitals often changes a share by 10 to 60% of itself."}, "notes": ["Our DFT code projects the states on free atoms' orbitals, made orthogonal by Löwdin's method, and our own script averages over energy, so counts and shares are approximate.", "A shell's centre is the mean energy of the middle 80% of its filled states, over all its element's atoms, and its marks are the means around their 10% and 90% points. Its count includes its share of the bonds, so a formally empty shell has one too.", "Energies are from the valence-band top, and states are counted down to −12 eV, or −17 for Rb 4p, Hg 5d and Cl 3p. A shell may have gaps between its marks, so its centre is a mean and needn't be a level. Weight in a distant band can pull a mark far out, and the centre too.", "The U lowers the filled states of the shell that it acts on and raises the empty ones, so these figures depend on its size.", "The shares of the highest filled and the lowest empty state are means over any states that are degenerate with them. Those within 0.3 eV can differ, since a flatter band nearby can outweigh that state.", "These states are calculated without spin–orbit coupling, which would split Hg 5d and Rb 4p.", "The remaining notes are on the crystal's structure and ground state.", "In our tests on five chlorides and bromides, the gap in r²SCAN with a U was up to 1.5 eV too narrow.", "r²SCAN+U+rVV10 can choose the wrong magnetic order, or give one to a crystal that really has none."], "caution": "Some of these results are doubtful; see the notes after them.", "values": {"filled_shells": {"Rb 4p": {"electrons_per_atom": 6.0, "centre_eV": -9.27, "lower_mark_eV": -9.3, "upper_mark_eV": -9.2}, "Hg 5d": {"electrons_per_atom": 10.0, "centre_eV": -5.77, "lower_mark_eV": -6.4, "upper_mark_eV": -3.8}, "Ni 3d": {"electrons_per_atom": 8.3, "centre_eV": -3.45, "lower_mark_eV": -5.3, "upper_mark_eV": -1.5}, "Cl 3p": {"electrons_per_atom": 5.7, "centre_eV": -1.91, "lower_mark_eV": -4.5, "upper_mark_eV": -0.9}}, "shares_within_0.3_eV_of_the_valence_band_top_percent": {"Cl 3p": 78, "Hg 5d": 14, "Ni 3d": 6, "the rest": 2}, "shares_within_0.3_eV_of_the_conduction_band_bottom_percent": {"Cl 3p": 11, "the rest": 89}, "shares_of_the_highest_filled_state_percent": {"Cl 3p": 76, "Hg 5d": 14, "Ni 3d": 8, "the rest": 2}, "shares_of_the_lowest_empty_state_percent": {"Cl 3p": 5, "the rest": 95}}, "structure": {"cell": {"a": 7.217, "c": 8.848}, "sites": [["Rb", "1a", 0, 0, 0], ["Rb", "2d", "1/3", "2/3", 0.3336], ["Hg", "2d", "1/3", "2/3", 0.8204], ["Ni", "1b", 0, 0, 0.5], ["Cl", "3e", 0.5, 0, 0], ["Cl", "6i", 0.1578, 0.8422, 0.6565]], "relaxed_in": "r²SCAN+U+rVV10 (U = 2.4 eV on Ni)", "starting_structure": "a calculated one from the Alexandria database"}, "ground_state": {"method": "r²SCAN+U+rVV10", "program": "our DFT code", "energy_above_hull_meV_per_atom": 45, "magnetic_order": "antiferromagnetic"}, "notes_on_the_results": {"notes": ["The highest energy at which Rb 4p holds most of the states is −9.21 eV, and the next band begins 2.60 eV above that.", "The rest of the states lies in shells that aren't named, such as most elements' outer s, or in no orbital, as between the atoms. At the conduction-band bottom it is so large that the named shells are a poor description. Most metals' empty p shells aren't projected on, so their neighbours' counts and shares take in part of that weight.", "The remaining notes are on the crystal's structure and ground state.", "A non-collinear magnetic order, of which none was calculated, is likely to be lower."]}, "run_times": {"this_property": ["Our DFT code, r²SCAN+U+rVV10 single point with density of states (30 atoms, 48 k-points, 280-point k-mesh for the density of states, spin-polarised): 3.3 min on 16 vCPUs (Intel Xeon)."]}}